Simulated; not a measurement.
{"formula": "K3DyY2O6", "space_group": "C2/m", "property": "band gap", "method": {"name": "HSE06, without phonons or spin–orbit coupling", "program": "our DFT code", "known_error": "In our tests on crystals other than halides to which it gave 4 to 6 eV, HSE06 missed 14 measured band gaps by 0.4 eV on average, nearly always too narrow, and 28 edges of absorption by as much, either way."}, "notes": ["Real 4f levels can lie within the gap, and absorb light below it.", "Coordinates of k are in the reciprocal axes of the conventional cell.", "The remaining notes are on the crystal's structure and ground state.", "Dy is calculated as trivalent, with its 4f electrons held in the core, so their moment and levels are left out. Its PAW file is pslibrary's, regenerated with an added f projector that was set by agreement with VASP."], "values": {"band_gap_eV": 5.59, "gap_type": "indirect", "valence_top_at": "Γ", "conduction_bottom_at": "zone-boundary point k = (0, 1, 0)", "least_direct_gap_eV": 5.69, "least_direct_gap_at": "zone-boundary point k = (0.5, 0.5, −0.5)"}, "structure": {"cell": {"a": 5.984, "b": 10.365, "c": 6.508, "beta": 107.85}, "sites": [["K", "2a", 0, 0, 0], ["K", "4g", 0, 0.3334, 0], ["Dy", "2d", 0, 0.5, 0.5], ["Y", "4h", 0, 0.1667, 0.5], ["O", "4i", 0.2289, 0, 0.6863], ["O", "8j", 0.2287, 0.3334, 0.6863]], "relaxed_in": "r²SCAN", "starting_structure": "a calculated one from the Alexandria database"}, "ground_state": {"method": "r²SCAN", "program": "our DFT code", "energy_above_hull_meV_per_atom": 0, "band_gap_eV": 4.53, "magnetic_order_without_4f_moments": "none"}, "run_times": {"this_property": ["Our DFT code, HSE06 single point with band energies (12 atoms, 30 k-points, bands at 6 k-points): 80 s on 16 vCPUs (Intel Xeon)."]}}